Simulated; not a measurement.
{"material": "amorphous Sb₄₄Ge₂₁Se₂₄Te₁₁", "family": "selector and phase-change alloys", "design": {"base": "Sb", "second": "Te", "second_percent": 11, "third": "Ge", "third_percent": 21, "fourth": "Se", "fourth_percent": 24}, "nominal_atomic_percent": {"Ge": 21.0, "Sb": 44.0, "Se": 24.0, "Te": 11.0}, "method": "A learned potential (a NEP) cooled 6 melts of about 100 atoms (starting temperature 1200 K) at 0.7 K/ps, under 0.3 GPa, and another, PET-MAD, annealed them. r²SCAN+rVV10 then relaxed each glass's atoms and volume at 0 K. The melts were cooled under a load, which was chosen to bring six trial glasses near their measured densities. So fast a quench leaves more disorder than a real glass has, and the composition may really crystallise or unmix. The cells were relaxed in r²SCAN+rVV10 at one k-point, without spin, first by VASP and then more tightly by our DFT code, which moved a cell's atoms by up to 1.32 Å. The density, the neighbours, the spectrum and HSE06's levels are our DFT code's, of the cells as it left them. The moduli, the formation energy and any dielectric constant are VASP's, of the cells as VASP had left them. A cell counts as relaxed if no force is over 0.15 eV/Å. A learned potential proposes how the ions follow a strain or a field, and directions in which it slides are pinned. That can leave one cell's modulus a fifth too high. The moduli are Voigt's averages, an upper bound. Neighbours are counted within 0.4 Å of the sum of their covalent radii but not across four-membered rings, and their means are over the atoms. The mean bond length averages each kind of bond's median. The formation energy is from the elements' crystals and molecules, whose runs had their own cutoff and k-meshes, with no correction. The electrons' responses are plain r²SCAN's. The spectrum is our DFT code's, of independent electrons on a 2×2×2 mesh, with the empty bands raised by HSE06's shift. Tauc's line is fitted where α is 100,000 to 400,000 per cm. The index is at 1550 nm, from that spectrum alone. The index leaves out the defects' absorption, below the Tauc gap or under 0.25 eV in r²SCAN. A nearly gapless cell's index can be a fifth from the others'. In plain r²SCAN the mean gap of the cells is 0.40 eV at Γ, but 0.11 eV on the spectrum's mesh, so a gap at Γ can overstate a cell's band gap.", "check_against_measurements": {"summary": "Against measurements on chalcogenide films and glasses, this method's mean error, and its root-mean-square error in a change, were: density 3% low and 4% (32 cases, and 1 with no value); Young's modulus 14% low and 20% (32 cases); index 7% high and 11% (18 cases); dielectric constant κ 4% high and 24% (8 cases, and 2 with no value); Tauc gap 22% low and 29% (27 cases). Over amorphous materials of all sorts, they were 1% high and 2% for 50 bond lengths, and 1% high and 13% for 53 coordination numbers. Between like materials the Tauc gap did no better than predicting no change. There were too few cases to judge dielectric constant κ. No formation energy or thermal conductivity was compared. The check didn't have our DFT code's relaxation, spectra and levels, so the errors with those are untested.", "properties": {"density": {"bar": "met", "least_change_taken_as_resolved": "10%"}, "Young's modulus": {"bar": "missed, with an error in a change of 20%, against a bar of 13% and 44% for predicting no change", "least_change_taken_as_resolved": "22%"}, "refractive index": {"bar": "missed, with an error in a change of 11%, against a bar of 3.5% and 22% for predicting no change", "least_change_taken_as_resolved": "13%"}, "mean bond length": {"bar": "missed, with an error in a change of 2.7% among films, against a bar of 2% and 22% for predicting no change", "least_change_taken_as_resolved": "4%"}, "mean coordination number": {"bar": "missed, with an error in a change of 13% (15% among films), against a bar of 10% and 69% for predicting no change", "least_change_taken_as_resolved": "17%"}}, "failed": {"Tauc gap, between like materials": "an error in a change of 29%, against a bar of 9% and 24% for predicting no change"}}, "density_g_per_cm3": {"mean": 5.609, "standard_error": 0.031, "cells": 6}, "youngs_modulus_gpa": null, "refractive_index": {"mean": 4.746, "standard_error": 0.178, "cells": 6}, "tauc_gap_ev": {"mean": 0.402, "standard_error": 0.063, "cells": 6}, "mean_coordination": {"mean": 2.947, "standard_error": 0.033, "cells": 6}, "mean_bond_length_angstrom": {"mean": 2.695, "standard_error": 0.007, "cells": 6}, "formation_energy_ev_per_atom": {"mean": -0.003, "standard_error": 0.002, "cells": 6}, "reuss_lower_bound_on_youngs_modulus_gpa": null, "neighbours": {"Ge": {"Ge": {"number": 0.714, "median_distance_angstrom": 2.475}, "Sb": {"number": 1.317, "median_distance_angstrom": 2.704}, "Se": {"number": 1.325, "median_distance_angstrom": 2.422}, "Te": {"number": 0.421, "median_distance_angstrom": 2.662}}, "Sb": {"Ge": {"number": 0.629, "median_distance_angstrom": 2.704}, "Sb": {"number": 1.667, "median_distance_angstrom": 2.909}, "Se": {"number": 0.553, "median_distance_angstrom": 2.651}, "Te": {"number": 0.33, "median_distance_angstrom": 2.862}}, "Se": {"Ge": {"number": 1.16, "median_distance_angstrom": 2.422}, "Sb": {"number": 1.014, "median_distance_angstrom": 2.651}}, "Te": {"Ge": {"number": 0.803, "median_distance_angstrom": 2.662}, "Sb": {"number": 1.318, "median_distance_angstrom": 2.862}}}, "spectrum": {"note": "Near and below the gap it includes the defect states that so fast a quench leaves. There one cell's transition can dominate, and so coarse a mesh can exaggerate it. Points that those lowest transitions dominate are left out.", "photon_energy_ev": [0.9, 1.4, 1.9, 2.4, 2.9, 3.4], "epsilon_2": [9.713, 13.774, 16.881, 17.335, 17.849, 16.625]}, "each_cells_hse06_gap_between_levels_at_gamma_ev": [0.525, 0.498, 0.535, 0.57, 0.672, 0.607], "hse06_shift_of_the_spectrum_ev": 0.236, "each_cells_refractive_index": [4.096, 4.421, 5.265, 4.966, 5.094, 4.565], "notes_on_the_results": {"why_null": "Values of youngs_modulus_gpa and reuss_lower_bound_on_youngs_modulus_gpa that aren't known to be sound are left out.", "remarks": ["Cell 1 gave no response to a field. As VASP had left it, its gap in r²SCAN is under 0.25 eV, which is too narrow for a finite field.", "Cell 2 gave no response to a field. As VASP had left it, its gap in r²SCAN is under 0.25 eV, which is too narrow for a finite field.", "Cell 3 gave no response to a field. As VASP had left it, its gap in r²SCAN is under 0.25 eV, which is too narrow for a finite field.", "Cell 4 gave no response to a field. As VASP had left it, its gap in r²SCAN is under 0.25 eV, which is too narrow for a finite field.", "HSE06's highest filled and lowest empty levels at Γ may be a defect's.", "HSE06's shift is how much further apart it puts the six levels on each side of the gap, on average, than r²SCAN does.", "Tauc's line is fitted to the cells' mean r²SCAN spectrum of independent electrons, raised by HSE06's shift, where α is 100,000 to 400,000 cm⁻¹.", "The cells that have a spectrum have a mean density of 5.609 g/cm³.", "These cells' mean spectrum absorbs at the index's wavelength (α is about 80,000 cm⁻¹), so that figure is the real part."]}, "run_times": ["melt and quench on a learned NEP in LAMMPS, and an anneal on PET-MAD-S 1.6, 6 runs (100 atoms): 951 to 1,009 s each on 4 vCPUs (AMD EPYC).", "r²SCAN+rVV10 relaxation in our DFT code, 6 runs (100 atoms): 91 to 226 s each on 8 vCPUs (AMD EPYC).", "r²SCAN optical spectrum and HSE06 levels in our DFT code, 6 runs (100 atoms): 113 to 270 s each on 16 vCPUs (AMD EPYC, Intel Xeon)."]}